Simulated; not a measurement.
{"series": "Loss of F from SiFₙH₄₋ₙ as a radical, in the gas", "what_changes": "the number of F ligands, n", "about": "These values are gathered from the members' own records, and the series may have further members that aren't given here. A pair of members is compared in the methods that have both. The methods disagree on it if two put it in opposite orders, each by more than any stated margin, and it's otherwise too close to tell if one is within that margin. Signs are counted likewise. A percentage is null where the mean size is within the margin. Agreement between methods doesn't show that they're right.", "quantities": [{"quantity": "the reaction's enthalpy at 298 K, in kJ/mol", "methods_and_checks": ["Single points, in Gaussian bases, on PBE0-D3(BJ) structures, with shared vibrational and spin–orbit terms. CCSD(T) is in a triple-zeta basis, with MP2's correction to quadruple zeta. A member may never have been made. The check that follows covers only the members that are marked as within it. On 36 measured main-group bond enthalpies (nearly all to H, halogens or alkyls, and none of them to Ga or In), ωB97M-V is off by a mean of 10 kJ/mol (3.1%), and passes the marks that were set beforehand."], "members": [{"member": "SiH3F", "note": "It's within the check.", "ωB97M-V": 627.4, "PBE0-D3(BJ)": 600.8, "r²SCAN-D4": 608.0, "ωB97M(2)": 624.8, "CCSD(T)": 626.1}, {"member": "SiH2F2", "note": "It's within the check.", "ωB97M-V": 663.0, "PBE0-D3(BJ)": 636.0, "r²SCAN-D4": 645.6, "ωB97M(2)": 660.8, "CCSD(T)": 665.2}, {"member": "SiHF3", "note": "It's within the check.", "ωB97M-V": 679.7, "PBE0-D3(BJ)": 652.8, "r²SCAN-D4": 663.3, "ωB97M(2)": 677.0, "CCSD(T)": 684.8}, {"member": "SiF4", "note": "It's within the check.", "ωB97M-V": 681.2, "PBE0-D3(BJ)": 654.2, "r²SCAN-D4": 664.1, "ωB97M(2)": 675.5, "CCSD(T)": 686.8}], "agreement": {"margin": 4.0, "all methods": {"on_each_member's_sign": {"agree": 4, "disagree": 0}, "on_each_pair's_order": {"agree": 5, "disagree": 0, "too_close_to_tell": 1}}, "PBE0-D3(BJ) against ωB97M-V": {"on_each_member's_sign": {"agree": 4, "disagree": 0}, "on_each_pair's_order": {"agree": 5, "disagree": 0, "too_close_to_tell": 1}, "mean_difference": -26.9, "mean_absolute_difference_as_percent_of_the_mean_size": 4.1, "mean_absolute_difference_in_changes_between_members_as_percent_of_their_mean_size": 0.7}, "r²SCAN-D4 against ωB97M-V": {"on_each_member's_sign": {"agree": 4, "disagree": 0}, "on_each_pair's_order": {"agree": 5, "disagree": 0, "too_close_to_tell": 1}, "mean_difference": -17.6, "mean_absolute_difference_as_percent_of_the_mean_size": 2.7, "mean_absolute_difference_in_changes_between_members_as_percent_of_their_mean_size": 5.2}, "ωB97M(2) against ωB97M-V": {"on_each_member's_sign": {"agree": 4, "disagree": 0}, "on_each_pair's_order": {"agree": 5, "disagree": 0, "too_close_to_tell": 1}, "mean_difference": -3.3, "mean_absolute_difference_as_percent_of_the_mean_size": 0.5, "mean_absolute_difference_in_changes_between_members_as_percent_of_their_mean_size": 6.0}, "CCSD(T) against ωB97M-V": {"on_each_member's_sign": {"agree": 4, "disagree": 0}, "on_each_pair's_order": {"agree": 5, "disagree": 0, "too_close_to_tell": 1}, "mean_difference": 2.9, "mean_absolute_difference_as_percent_of_the_mean_size": 0.5, "mean_absolute_difference_in_changes_between_members_as_percent_of_their_mean_size": 13.3}}}, {"quantity": "the length of the bond that breaks, in Å", "methods_and_checks": ["Relaxed in PBE0-D3(BJ), in the DFT code. On 33 measured gas-phase bond lengths, PBE0-D3(BJ) is off by a mean of 0.009 Å (0.5%), and passes the marks that were set beforehand."], "members": [{"member": "SiH3F", "PBE0-D3(BJ)": 1.601}, {"member": "SiH2F2", "PBE0-D3(BJ)": 1.586}, {"member": "SiHF3", "PBE0-D3(BJ)": 1.573}, {"member": "SiF4", "PBE0-D3(BJ)": 1.561}]}]}